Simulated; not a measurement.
{"formula": "Cs2RbKBr4", "space_group": "P2/m", "property": "spin–orbit splittings at the band edges", "method": {"name": "r²SCAN with spin–orbit coupling", "program": "dft", "known_error": "In our tests on 11 semiconductors with no atom heavier than tellurium, r²SCAN's split-off energies were typically 5% under the measured ones (in Carrier and Wei, arXiv:cond-mat/0403409), while its gaps are usually too narrow, and its spin splittings have had only one test against measurement (Sakano et al., arXiv:1205.3005)."}, "notes": ["The bands, and so the gap, were made self-consistent with spin–orbit coupling, with no atom moved.", "The crystal has an inversion, which with time reversal keeps every level twofold, so no band's spins are split.", "The remaining notes are on the crystal's structure and ground state.", "The gap of a halide in r²SCAN+rVV10 is typically 25 to 35% too narrow, by our tests."], "caution": "Some of these results are doubtful; see the notes after them.", "structure": {"cell": {"a": 8.479, "b": 4.893, "c": 8.59, "beta": 109.18}, "sites": [["Cs", "1a", 0, 0, 0], ["Cs", "1e", 0.5, 0.5, 0], ["Rb", "1f", 0, 0.5, 0.5], ["K", "1g", 0.5, 0, 0.5], ["Br", "2m", 0.2492, 0, 0.7296], ["Br", "2n", 0.2635, 0.5, 0.2738]], "relaxed_in": "r²SCAN+rVV10", "starting_structure": "a calculated one from the Alexandria database"}, "values": {"r²SCAN_gap_without_the_coupling_eV": 4.97, "r²SCAN_gap_with_the_coupling_eV": 4.81, "valence_top_at": "Γ", "conduction_bottom_at": "Γ", "valence_spin_splitting_meV": 0, "valence_spin_splitting_coefficient_α_eV_Å": 0, "conduction_spin_splitting_meV": 0, "conduction_spin_splitting_coefficient_α_eV_Å": 0}, "ground_state": {"method": "r²SCAN+rVV10", "program": "dft", "energy_above_hull_meV_per_atom": 30, "magnetic_order": "none"}, "notes_on_the_results": {"notes": ["Without the coupling, the valence edge at Γ has three levels within 17 meV. With it, the second pair of levels there lies 14 meV lower than the first, and the third 133 meV lower. The closest fit to one threefold level has a split-off energy of 125 meV. That doesn't count as a value, since without the coupling another level lies only 106 meV beyond them, and may be among those pairs.", "Without the coupling, the conduction edge isn't a threefold level that lies clear of the other bands, so it gets no split-off energy."]}, "run_times": {"this_property": ["r²SCAN single point, 2 runs (8 atoms): 8 s (32 k-points) and 14 s (120 k-points) on 4 vCPUs (Intel Xeon).", "r²SCAN single point with band energies, 2 runs (8 atoms, 32 k-points): 8 s (bands at 5 k-points) and 15 s (bands at 68 k-points) on 4 vCPUs (Intel Xeon).", "r²SCAN+SOC single point with band energies (8 atoms, 32 k-points, with a search for the band edges over many further k-points): 8 s on 16 vCPUs (Intel Xeon).", "Together these used 5.1 vCPU-minutes."]}}